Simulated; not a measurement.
{"formula": "Hf2TiNbO", "space_group": "P4/mmm", "property": "relaxed structure and formation energy", "method": {"name": "r²SCAN", "program": "dft", "known_error": "On compounds other than oxides and halides in our tests, it missed measured formation enthalpies by 0.06 eV per atom and volumes by 1.6% on average. Its competing phases and elements may have used any of our builds. Put on one zero, their energies agreed within 0.13 meV per atom in nine of ten, but about one magnetic run in fifty ended in another state."}, "notes": ["A learned potential took the relaxation's first steps, and DFT finished it. No distortion of lower symmetry was looked for, except any that an order of spins or orbitals brings, so the crystal may be unstable against one.", "The values with spin–orbit coupling rest on a further run, with no atom moved and the spins started along c. All the others leave it out.", "The hull is built from a list of measured and predicted phases of these elements, in the same method. Most of those were relaxed by a learned potential and then loosely by DFT, which in a few left the potential's cell as it was.", "In our tests the cohesive energies of 22 transition metals missed by 0.4 eV per atom on average, and a compound carries its elements' errors in proportion.", "The states at the Fermi level are averaged over about 0.1 eV.", "The formation energy is relative to hcp Hf, ω-Ti (lower in r²SCAN than its usual form), bcc Nb and O₂ molecules.", "Our list of phases has no other structure of this formula, so none was compared."], "caution": "Some of these results are doubtful; see the notes after them.", "structure": {"cell": {"a": 4.507, "c": 4.048}, "sites": [["Hf", "2e", 0, 0.5, 0.5], ["Ti", "1a", 0, 0, 0], ["Nb", "1c", 0.5, 0.5, 0], ["O", "1b", 0, 0, 0.5]], "relaxed_in": "r²SCAN", "before_relaxation": {"source": "a calculated one from the Alexandria database", "space_group": "P4/mmm", "cell": {"a": 4.518, "c": 4.066}, "sites": [["Hf", "2e", 0, 0.5, 0.5], ["Ti", "1a", 0, 0, 0], ["Nb", "1c", 0.5, 0.5, 0], ["O", "1b", 0, 0, 0.5]]}}, "values": {"formation_energy_eV_per_atom": -1.114, "energy_above_hull_meV_per_atom": 93, "cohesive_energy_eV_per_atom": 6.45, "band_gap_eV": 0.0, "states_at_fermi_level_per_eV_per_atom": 0.73, "unenhanced_sommerfeld_coefficient_mJ_per_K2_per_mol_of_atoms": 1.73, "density_g_per_cm3": 10.37, "volume_Å3_per_atom": 16.45, "magnetic_order": "ferrimagnetic", "kind_of_order_is_decided_in_this_method": false, "formation_energy_with_spin_orbit_eV_per_atom": -1.114, "band_gap_with_spin_orbit_eV": 0.0, "states_at_fermi_level_with_spin_orbit_per_eV_per_atom": 0.74, "dimensions_of_bonding": 3, "is_polar": false, "nearest_neighbours_Å": {"Ti–O": 2.02, "Hf–O": 2.25, "Hf–Nb": 3.03}, "neighbours": {"Hf": "2 O at 2.25 Å (180° apart), 4 Ti at 3.03 Å, 4 Nb at 3.03 Å and 4 Hf at 3.19 Å", "Ti": "2 O at 2.02 Å (180° apart), 8 Hf at 3.03 Å and 4 Nb at 3.19 Å", "Nb": "8 Hf at 3.03 Å and 4 Ti at 3.19 Å [cuboctahedron]", "O": "2 Ti at 2.02 Å (180° apart) and 4 Hf at 2.25 Å [OTi₂Hf₄ octahedron]"}, "lowest_mixture_of_other_formulas": [{"formula": "HfTi2O", "space_group": "Cmmm", "share_of_atoms": 0.4, "formation_energy_eV_per_atom": -1.554, "structure_is_by_analogy": true}, {"formula": "Hf6O", "space_group": "P-31c", "share_of_atoms": 0.318, "formation_energy_eV_per_atom": -0.865, "structure_is_by_analogy": true}, {"formula": "Nb", "share_of_atoms": 0.2}, {"formula": "HfO2", "space_group": "P2_1/c", "share_of_atoms": 0.082, "formation_energy_eV_per_atom": -3.802, "structure_is_from": "the Materials Project"}], "energy_above_that_mixture_meV_per_atom": 93}, "notes_on_the_results": {"notes": ["The magnetic order is undecided, since the lowest states are too close to rank with confidence. DFT often gives a metal weak moments that the real one lacks, so this one's may not be real."]}, "run_times": {"relaxation_and_ground_state": ["The learned potential PET-MAD, first guess at the structure, which DFT may not use (5 atoms): 14 s on 4 vCPUs (AMD EPYC).", "r²SCAN single point, 11 runs: from 8 s (5 atoms, 384 k-points, light settings) to 28 s (5 atoms, 1,024 k-points, spin-polarised) on 4 vCPUs, summing to 2.5 min.", "r²SCAN single point (10 atoms, 192 k-points, spin-polarised, light settings): 9 s on 16 vCPUs (AMD EPYC).", "r²SCAN relaxation, 3 runs (5 atoms): from 20 s (1,024 k-points, 5 steps) to 30 s (432 k-points, spin-polarised, 6 steps) on 4 vCPUs (Intel Xeon), summing to 74 s.", "r²SCAN relaxation (5 atoms, 1,024 k-points, spin-polarised, 4 steps): 14 s on 16 vCPUs (AMD EPYC).", "r²SCAN single point with band energies (5 atoms, 1,024 k-points, bands at 249 k-points, spin-polarised): 14 s on 16 vCPUs (AMD EPYC).", "r²SCAN single point with density of states, 2 runs (5 atoms, 250 k-points, 2,000-point k-mesh for the density of states, spin-polarised): 32 to 46 s each on 4 vCPUs (Intel Xeon).", "r²SCAN+SOC single point with density of states (5 atoms, 250 k-points, 2,000-point k-mesh for the density of states): 16 s on 16 vCPUs (AMD EPYC).", "Together these used 35 vCPU-minutes."]}}